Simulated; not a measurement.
{"formula": "UNi2Ge2", "space_group": "I4/mmm", "property": "orbital make-up of the electronic states", "method": {"name": "r²SCAN, with Löwdin's projections of the states", "program": "our DFT code", "known_error": "In our tests on 61 crystals, our DFT code and VASP agreed within 0.05 eV on a centre and 1 point on a share nine times in ten, but another choice of orbitals often changes a share by 10 to 60% of itself, and typically moves a centre by 0.1 eV, or by 0.3 for an early metal's d and 0.7 for a metal's p."}, "notes": ["Our DFT code projects the states on free atoms' orbitals, made orthogonal by Löwdin's method, and our own script averages over energy, so counts and shares are approximate.", "A shell's centre is the mean energy of the middle 80% of its filled states, over all its element's atoms, and its marks are the means around their 10% and 90% points. Its count includes its share of the bonds, so a formally empty shell has one too.", "Energies are from the Fermi level, and states are counted down to −12 eV, or −17 for U 6d, Ge 4s and Ge 4p. A shell may have gaps between its marks, so its centre is a mean and needn't be a level. Weight in a distant band can pull a mark far out, and the centre too.", "In reality the 5f states of U are much changed by spin–orbit coupling and by correlation, which are left out, so their figures are only a rough guide.", "Densities of states are of both spins, and are converged to about 5%, except beside narrow peaks and in dips. Those at the Fermi level are averaged over about 0.1 eV, so beside a steep edge they take in its tail.", "The rest of the states lies in shells that aren't named, such as most elements' outer s, or in no orbital, as between the atoms. Most metals' empty p shells aren't projected on, so their neighbours' counts and shares take in part of that weight.", "The d shell of U is wide enough to take in part of the neighbours' states, so its weight in the filled states and at the Fermi level can be too high.", "The remaining notes are on the crystal's structure and ground state.", "A real form can lie above another if it is made at high pressure or temperature. DFT can also misrank two forms, as r²SCAN puts rutile above anatase, and hcp Co above bcc.", "A partly filled 5f shell has several states in r²SCAN, and a calculation can end in one that is up to 0.1 eV per atom above the lowest, with another gap and another ranking of the magnetic orders. In our tests, r²SCAN's volumes for metals with moments on uranium ran from 4% too small to 7% too large.", "DFT can miss strong correlation in the 5f bands of uranium, so the real states at the Fermi level may be quite different.", "r²SCAN can give a metal moments that are too large, or that the real one lacks, and can choose the wrong order."], "caution": "The crystal's structure or ground state is in some doubt; see the notes after the results.", "values": {"filled_shells": {"U 6d": {"electrons_per_atom": 2.8, "centre_eV": -3.21, "lower_mark_eV": -9.1, "upper_mark_eV": -0.5}, "U 5f": {"electrons_per_atom": 2.9, "centre_eV": -0.82, "lower_mark_eV": -2.4, "upper_mark_eV": -0.3}, "Ni 3d": {"electrons_per_atom": 8.9, "centre_eV": -2.16, "lower_mark_eV": -3.6, "upper_mark_eV": -0.8}, "Ge 4s": {"electrons_per_atom": 1.3, "centre_eV": -9.41, "lower_mark_eV": -11.0, "upper_mark_eV": -5.2}, "Ge 4p": {"electrons_per_atom": 2.9, "centre_eV": -3.6, "lower_mark_eV": -6.4, "upper_mark_eV": -1.0}}, "states_at_the_fermi_level_per_eV_per_atom": 0.54, "mean_states_per_eV_per_atom_in_ranges_from_the_fermi_level": {"−1.5 to 0 eV": 1.07, "−0.3 to 0 eV": 0.55, "0 to 0.3 eV": 0.57, "0 to 1.5 eV": 0.89}, "shares_at_the_fermi_level_percent": {"U 5f": 34, "Ni 3d": 34, "Ge 4p": 13, "U 6d": 13, "Ge 4s": 2, "the rest": 3}, "states_at_the_fermi_level_per_eV_per_atom_of_its_element": {"U 6d": 0.36, "U 5f": 0.94, "Ni 3d": 0.47, "Ge 4s": 0.028, "Ge 4p": 0.18}}, "structure": {"cell": {"a": 4.13, "c": 9.462}, "sites": [["U", "2a", 0, 0, 0], ["Ni", "4d", 0, 0.5, 0.25], ["Ge", "4e", 0, 0, 0.3683]], "relaxed_in": "r²SCAN", "starting_structure": "a measured one from the Crystallography Open Database"}, "ground_state": {"method": "r²SCAN", "program": "our DFT code", "energy_above_hull_meV_per_atom": 13, "magnetic_order": "antiferromagnetic", "kind_of_order_is_decided_in_this_method": false}, "notes_on_the_results": {"notes": ["Within 1.5 eV of the Fermi level the density of states, per eV and atom and averaged over about 0.1 eV, is highest (2.40) at −0.60 eV. It stays above half of that from −0.83 to −0.43 eV. Within 1.5 eV of the Fermi level it is lowest (0.53) at −1.15 eV.", "The remaining notes are on the crystal's structure and ground state.", "The crystal lies 13 meV per atom above another structure of this formula, one built by analogy with a form of UCo₂Ge₂, in space group P4/nmm.", "The ground state's moments on uranium are the spins alone, without the orbital moments that spin–orbit coupling brings. The real moments on uranium, and their order, may be quite different, and in many such metals they vanish.", "Its orders lie further apart than couplings of spins could put them, mostly by their fillings of the 5f orbitals, so the order is in doubt."]}, "run_times": {"this_property": ["Our DFT code, r²SCAN single point with density of states (10 atoms, 324 k-points, 1,792-point k-mesh for the density of states, spin-polarised): 26 s on 16 vCPUs (AMD EPYC)."]}}